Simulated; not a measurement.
{"formula": "LaRh2SnP", "space_group": "P4/nmm", "property": "relaxed structure and formation energy", "method": {"name": "r²SCAN", "program": "dft", "known_error": "On compounds other than oxides and halides in our tests, it missed measured formation enthalpies by 0.06 eV per atom and volumes by 1.6% on average. Its competing phases and elements may have used any of our builds. Put on one zero, their energies agreed within 0.13 meV per atom in nine of ten, but about one magnetic run in fifty ended in another state."}, "notes": ["A learned potential took the relaxation's first steps, and DFT finished it. No distortion of lower symmetry was looked for, except any that an order of spins or orbitals brings, so the crystal may be unstable against one.", "The values with spin–orbit coupling rest on a further run, with no atom moved. All the others leave it out.", "The hull is built from a list of measured and predicted phases of these elements, in the same method. Most of those were relaxed by a learned potential and then loosely by DFT, which in a few left the potential's cell as it was.", "In our tests the cohesive energies of 22 transition metals missed by 0.4 eV per atom on average, and a compound carries its elements' errors in proportion.", "The states at the Fermi level are averaged over about 0.1 eV.", "A label such as Rh1 counts that element's sites, in the structure's order.", "Our list of phases has no other structure of this formula, so none was compared.", "r²SCAN puts grey tin, the reference for Sn, about 0.1 eV per atom too far below white tin, the metal (against the real difference in Mehl et al., arXiv:2010.07168). So a metal's formation energy can be about 0.1 eV too high for each Sn atom, as our fit to measured intermetallics also finds, with a wide scatter. That changes its energy above the hull only where elemental Sn is a competing phase."], "values": {"formation_energy_eV_per_atom": -1.031, "energy_above_hull_meV_per_atom": 21, "cohesive_energy_eV_per_atom": 5.32, "band_gap_eV": 0.0, "states_at_fermi_level_per_eV_per_atom": 0.38, "unenhanced_sommerfeld_coefficient_mJ_per_K2_per_mol_of_atoms": 0.89, "density_g_per_cm3": 8.36, "volume_Å3_per_atom": 19.64, "magnetic_order": "none", "formation_energy_with_spin_orbit_eV_per_atom": -1.03, "band_gap_with_spin_orbit_eV": 0.0, "states_at_fermi_level_with_spin_orbit_per_eV_per_atom": 0.38, "dimensions_of_bonding": 3, "is_polar": false, "nearest_neighbours_Å": {"Rh–P": 2.39, "Rh–Sn": 2.62, "La–P": 3.15}, "neighbours": {"La": "4 P at 3.15 Å, 9 Rh (1 at 3.16, 4 at 3.39 and 4 at 3.57 Å) and 4 Sn at 3.42 Å", "Rh1": "4 Sn at 2.62 Å, 4 Rh at 3.12 Å and 4 La at 3.57 Å", "Rh2": "4 P at 2.39 Å, 1 Sn at 2.71 Å and 5 La (1 at 3.16 and 4 at 3.39 Å)", "Sn": "5 Rh (4 at 2.62 and 1 at 2.71 Å) and 4 La at 3.42 Å", "P": "4 Rh at 2.39 Å and 4 La at 3.15 Å [distorted PRh₄La₄ triangular dodecahedron]"}, "lowest_mixture_of_other_formulas": [{"formula": "La7Rh17P12", "space_group": "C2/m", "share_of_atoms": 0.491, "formation_energy_eV_per_atom": -1.214, "structure_is_by_analogy": true}, {"formula": "LaRh2Sn2", "space_group": "P4/nmm", "share_of_atoms": 0.261, "formation_energy_eV_per_atom": -0.813, "structure_is_from": "OQMD"}, {"formula": "LaRh4Sn6", "space_group": "I-42m", "share_of_atoms": 0.175, "formation_energy_eV_per_atom": -0.633, "structure_is_from": "OQMD"}, {"formula": "LaP", "space_group": "Fm-3m", "share_of_atoms": 0.073, "formation_energy_eV_per_atom": -1.823, "structure_is_from": "the Materials Project"}], "energy_above_that_mixture_meV_per_atom": 21}, "structure": {"origin_choice": 2, "cell": {"a": 4.413, "c": 10.083}, "sites": [["La", "2c", 0.25, 0.25, 0.2777], ["Rh", "2a", 0.75, 0.25, 0], ["Rh", "2c", 0.25, 0.25, 0.5914], ["Sn", "2c", 0.25, 0.25, 0.8604], ["P", "2b", 0.75, 0.25, 0.5]], "relaxed_in": "r²SCAN", "before_relaxation": {"source": "a calculated one from the Open Quantum Materials Database", "space_group": "P4/nmm", "origin_choice": 2, "cell": {"a": 4.44, "c": 10.103}, "sites": [["La", "2c", 0.25, 0.25, 0.2777], ["Rh", "2a", 0.75, 0.25, 0], ["Rh", "2c", 0.25, 0.25, 0.5915], ["Sn", "2c", 0.25, 0.25, 0.8592], ["P", "2b", 0.75, 0.25, 0.5]]}}, "notes_on_the_results": {"notes": ["Through its 4 P, La shares a face with 1 Rh, edges with 4 La and 4 Rh, and corners with 4 La (La–P–La 89°) and 4 Rh. Through its 4 P, Rh2 shares a face with 1 La, edges with 4 La and 4 Rh, and corners with 4 La and 4 Rh (Rh–P–Rh 135°). That count leaves out Sn.", "The formation energy is relative to double hcp La, fcc Rh, grey Sn and black P (measured enthalpies usually start from red P or else from white P, which lies higher).", "No lower state came from starting with parallel or opposed spins."]}, "run_times": {"relaxation_and_ground_state": ["The learned potential PET-MAD, first guess at the structure, which DFT may not use (10 atoms): 12 s on 4 vCPUs (Intel Xeon).", "r²SCAN single point, 9 runs (10 atoms): from 9 s (192 k-points, light settings) to 31 s (192 k-points, spin-polarised, light settings) on 4 vCPUs (Intel Xeon), summing to 2.4 min.", "r²SCAN single point, 3 runs (20 atoms, spin-polarised, light settings): from 17 s (98 k-points) to 37 s (96 k-points) on 16 vCPUs (Intel Xeon), summing to 88 s.", "r²SCAN relaxation (10 atoms, 196 k-points, 6 steps): 26 s on 4 vCPUs (Intel Xeon).", "r²SCAN relaxation (10 atoms, 432 k-points, 5 steps): 17 s on 16 vCPUs (Intel Xeon).", "r²SCAN single point with band energies (10 atoms, 256 k-points, bands at 115 k-points): 20 s on 16 vCPUs (Intel Xeon).", "r²SCAN single point with density of states (10 atoms, 147 k-points, 1,176-point k-mesh for the density of states): 12 s on 16 vCPUs (Intel Xeon).", "r²SCAN+SOC single point with density of states (10 atoms, 147 k-points, 1,176-point k-mesh for the density of states): 37 s on 16 vCPUs (Intel Xeon).", "Together these used 59 vCPU-minutes."]}}